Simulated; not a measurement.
{"formula": "Mg2HfO4", "space_group": "C2/m", "property": "point defect", "of": {"defect": "Hf on Mg's site"}, "method": {"name": "HSE06 supercell at one k-point, with the atoms held where r²SCAN left them after a search in PBEsol, and corrected for its size", "program": "VASP 6.6.1, with our DFT code for the band gap and the permittivities, and pydefect 0.10.1 for the correction"}, "notes": ["Charges from +2 to 0 were calculated, in a supercell of 63 atoms whose images lie 9.8 Å apart. There, at one mean-value k-point, away from Γ, VASP relaxed eleven defect structures with PBEsol, and then, with r²SCAN, the best at each charge that the defect held. A relaxation stops, often at its first step in the second functional, once it is predicted to gain under 4 meV more in the first or 8 meV in the second, and that gain is counted. One that runs out of steps may have up to 50 meV left. The size correction (after Kumagai and Oba) uses a static permittivity of 5.6 to 19.1 by axis.", "Only the nearest neighbours are listed, so longer bonds may be left out.", "The remaining notes are on the crystal's structure and ground state.", "The gap in r²SCAN is typically 20 to 30% too narrow, by our tests."], "caution": "Some of these results are doubtful; see the notes after them.", "values": {"host_band_gap_eV": 5.49, "stable_charges": [2, 1, 0], "further_charges_may_be_stable": true, "transition_levels": [{"charges": "+2/+1", "above_valence_band_eV": 4.81, "below_conduction_band_eV": 0.68}, {"charges": "+1/0", "above_valence_band_eV": 4.92, "below_conduction_band_eV": 0.56}]}, "structure": {"cell": {"a": 10.979, "b": 3.302, "c": 5.133, "beta": 106.39}, "sites": [["Mg", "4i", 0.3538, 0, 0.4777], ["Hf", "2a", 0, 0, 0], ["O", "4i", 0.1628, 0, 0.3217], ["O", "4i", 0.4478, 0, 0.2057]], "relaxed_in": "r²SCAN", "starting_structure": "a calculated one from the Alexandria database"}, "ground_state": {"method": "r²SCAN", "program": "our DFT code", "energy_above_hull_meV_per_atom": 90, "magnetic_order": "none"}, "notes_on_the_results": {"notes": ["VASP then ran HSE06 on four of the defect's structures and on the perfect cell, with the atoms held. Those are the states that were stable in r²SCAN or might become so, with any other spin that lay lowest in PBEsol but that neither of the two could hold, and the hybrid hasn't tested any other charge. The valence-band top is the perfect cell's highest level, moved by r²SCAN's step from its k-point to the true top, and the gap of 5.5 eV is HSE06's by our DFT code. These values leave out spin–orbit coupling, which hardly changes the ground state's gap.", "As the Fermi level rises through the gap, the defect's charge goes from +2 to +1, then 0. (+2/+1) lies 4.81 eV above the valence-band top and 0.68 eV below the conduction-band bottom. (+1/0) lies 4.92 eV above the valence-band top and 0.56 eV below the conduction-band bottom. No negative state was found to be stable in the gap.", "Counting from the valence-band top, the study from r²SCAN's energies, in the same gap, has (+2/+1) at 4.28 eV; (+1/0) unsettled at 5.38 eV. That study's energy at a charge of +1 isn't plain r²SCAN's, whose self-interaction tends to spread a carrier. The trapped electron's energy is taken from its orbital, as calculated in the same structure without that carrier.", "At a charge of +2, it has 5 O at 1.96 to 2.14 Å, where Mg had 5 O at 1.96 to 2.32 Å. At a charge of +1, with one unpaired electron and 69% of the atoms' spin on two Hf, it has 5 O at 1.96 to 2.16 Å, where Mg had 5 O at 1.96 to 2.32 Å. At a charge of 0, it has 5 O at 1.96 to 2.19 Å, where Mg had 5 O at 1.96 to 2.32 Å.", "With self-interaction taken out, the study in r²SCAN traps an electron 1.21 eV from the conduction-band bottom, at a charge of +1. Methods can differ by half an eV or more on such a carrier, even on one structure.", "Where Hf has a partly filled d or f shell, its levels are less sure, since its structures and spins come from semilocal functionals, and a hybrid too can misplace such a shell. No run was made at a negative charge, since the search stops where PBEsol shows no level of the defect's own for more electrons, so such a state isn't ruled out.", "The charge +1 is stable by only 0.06 eV, which is within this method's error, so it may not be stable at all. HSE06 often makes so wide a gap too narrow, by a few tenths of an eV or, in the widest, by over 2 eV, so levels may lie further from one edge or both than is given, and one just inside the true gap may be missed."], "on_the_method": {"known_error": "This sort of defect wasn't checked systematically, but donors' levels deeper than 0.1 eV were 0.3 eV from measured ones on average, and anion vacancies' 0.5 eV."}}, "run_times": {"this_property": ["Our DFT code, r²SCAN single point (7 atoms, 120 k-points): 6 s on 4 vCPUs (AMD EPYC).", "Our DFT code, HSE06 single point with band energies (7 atoms, 72 k-points, bands at 1 k-point): 24 s on 16 vCPUs (AMD EPYC).", "Our DFT code, r²SCAN single point with band energies (7 atoms, 225 k-points, bands at 4 k-points): 8 s on 4 vCPUs (AMD EPYC).", "Our DFT code, r²SCAN DFPT Γ-point phonons, permittivity and Born charges with their ground state (7 atoms, 120 k-points, further k-points of its own for the field's response): 14 s on 16 vCPUs (AMD EPYC).", "pydefect, finite-size charge corrections, 16 runs: 2 to 5 s each on 4 vCPUs (AMD EPYC), summing to 53 s.", "Its runs, timed or not, include those on the perfect crystal, and the semilocal search for the defect's structures."]}}